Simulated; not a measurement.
{"formula": "Ca3PdIn3Sn2", "space_group": "P-62m", "property": "plasma frequency and Fermi velocity", "method": {"name": "r²SCAN", "program": "The DFT code and BoltzTraP2 26.3.1", "known_error": "In our tests on 28 metals, its plasma frequencies missed the measured ones by 13% in the median and were mostly too high, most of all in the magnets Fe and FeSn, at 1.7 and 2.6 times the measured."}, "notes": ["BoltzTraP2 interpolated the bands from 209 irreducible k-points. The sums over the Fermi surface are at 300 K, without spin–orbit coupling. The plasma frequency is Drude's, unscreened. All electrons are taken to have one mean free path λ, which isn't calculated. Correlations that make electrons heavier are left out."], "structure": {"cell": {"a": 7.606, "c": 4.549}, "sites": [["Ca", "3f", 0.4064, 0, 0], ["Pd", "1a", 0, 0, 0], ["In", "3g", 0.7658, 0, 0.5], ["Sn", "2d", "1/3", "2/3", 0.5]], "relaxed_in": "r²SCAN", "starting_structure": "a calculated one from the Alexandria database"}, "values": {"plasma_frequency_eV": 3.32, "rms_fermi_velocity_1e5_m_per_s": 6.29, "resistivity_times_mean_free_path_1e-16_ohm_m2": 30.2, "lowest_plasma_frequency_eV": 3.31, "highest_plasma_frequency_eV": 3.34, "resistivity_times_mean_free_path_along_best_axis_1e-16_ohm_m2": 27.5, "resistivity_times_mean_free_path_along_worst_axis_1e-16_ohm_m2": 31.7}, "ground_state": {"method": "r²SCAN", "program": "dft", "energy_above_hull_meV_per_atom": 0, "magnetic_order": "none"}, "notes_on_the_results": {"notes": ["The plasma frequency is 3.31 eV in the ab plane and 3.34 along c, with a root mean square of 3.32. On their own k-mesh, these sums have 0.27 states per eV and atom at the Fermi level.", "The resistivity times λ is 31.7 × 10⁻¹⁶ Ω m² in the ab plane and 27.5 along c, with a harmonic mean of 30.2."]}, "run_times": {"this_property": ["r²SCAN single point with band energies (9 atoms, 225 k-points, bands at 42 k-points): 25 s on 4 vCPUs (AMD EPYC).", "r²SCAN single point with band energies, 4 runs (9 atoms, 225 k-points): from 13 s (bands at 96 k-points) to 25 s (bands at 320 k-points) on 16 vCPUs (AMD EPYC), summing to 70 s.", "BoltzTraP2, band interpolation and Boltzmann transport, 3 runs (9 atoms, 6 bands): from 7 s (42 irreducible k-points) to 10 s (96 irreducible k-points) on 4 vCPUs (AMD EPYC), summing to 25 s.", "Together these used 22 vCPU-minutes."]}}